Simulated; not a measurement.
{"formula": "TiW7", "space_group": "Im-3m", "property": "barrier to an atom's migration", "of": {"atom": "W", "mechanism": "interstitial", "path": "the easiest"}, "method": {"name": "a search for hops in the learned potential PET-MAD, which gave no path to be calculated in r²SCAN", "program": "UPET 0.3.1 and ASE 3.30", "known_error": "For self-interstitials in our tests, plain r²SCAN was within 0.06 eV of the measured barrier in four pure metals, and 0.8 eV above it in platinum."}, "notes": ["The search ran in the learned potential PET-MAD, in a supercell of 64 atoms that repeats every 11.0 Å, with the crystal's lattice held. The interstitial and its saddles were then relaxed again in a cell of 256 atoms (17.9 Å), whose energies are given.", "Within one search, any second potential only recalculates the energies, with no atom moved, and its figures aren't given here.", "The values leave out spin–orbit coupling."], "structure": {"cell": {"a": 6.325}, "sites": [["Ti", "2a", 0, 0, 0], ["W", "6b", 0, 0.5, 0.5], ["W", "8c", 0.25, 0.25, 0.25]], "relaxed_in": "r²SCAN", "starting_structure": "an ordered model of a disordered alloy, made by putting other elements into a structure from the Materials Project or the Crystallography Open Database and relaxing it with the learned potential PET-OMat"}, "values": {"barrier_eV": null}, "ground_state": {"method": "r²SCAN", "program": "dft", "energy_above_hull_meV_per_atom": 7, "magnetic_order": "none"}, "notes_on_the_results": {"notes": ["No barrier is given, since in the learned potential PET-MAD the extra W takes a site of Ti and pushes that atom out, which would then move on in its place.", "The interstitial can rest in several forms. The lowest turned up only along one of the paths, and is a pair of W atoms 4.23 Å apart that share one W2 site (1 atom of Ti has moved 2.1 Å). Form A, which is 0.45 eV higher, is at (0.41, 0.41, 0.50), with 1 Ti at 2.11 Å and 4 W at 2.38 to 2.78 Å (1 atom of Ti has moved 1.3 Å).", "Energies are counted from the interstitial's lowest form. The lowest hops are one of 0.78 Å along ⟨110⟩, with its saddle at 0.45 eV; one in which 2 atoms move together, by 2.15 and 2.15 Å, at 0.45 eV; another in which 2 atoms move together, by 2.15 and 2.15 Å, at 0.45 eV in the smaller cell. A saddle that is given only for the smaller cell couldn't be followed into the larger. Of 20 candidate hops, 9 were followed to a saddle, and 6 of those proved to be several hops in a row.", "As the potential relaxes them, without DFT, the hops that it followed to a saddle cross the crystal in all three directions at 0.45 eV, which fails a check and may be far off. That figure doesn't count as a value. Halfway along, and roughly relaxed by the potential in the smaller cell, one hop whose saddle wasn't reached lies at 0.46 eV. The search broke down there, so that is no result. Its band had its highest image at 0.45 eV when given up, which is no result either. Every barrier, place, length and energy here, but the perfect crystal's, comes from structures that the learned potential relaxed and DFT didn't.", "The remaining notes are on the crystal's structure and ground state.", "The crystal lies 7 meV per atom above another structure of this formula, one from OQMD in space group P4/mmm."]}, "run_times": {"this_property": ["The learned potential PET-MAD, relaxations and nudged elastic bands for an interstitial's hops (65 atoms, at least 9 paths, minima and saddles relaxed again with 257 atoms): 29 min on 16 vCPUs (AMD EPYC)."]}}